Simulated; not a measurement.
{"formula": "BaGa2O4", "space_group": "P6_3", "property": "spontaneous polarisation and its reversal", "method": {"name": "r²SCAN, by the Berry phase along a path from a relaxed non-polar structure, at 0 K", "program": "The DFT code, with our own scripts for that structure, the path, the branch and the barrier", "known_error": "In our tests on 22 ferroelectric phases, the polarisation at 0 K was typically 28% from the one measured at finite temperature and usually too high, by half or more in all five with barriers under 5 meV per atom. At worst it was 6.6 times the measured one in SrBi₂Ta₂O₉ and 3.5 times in Sn₂P₂S₆, or 1.9 and 2.3 times other published values, which we took up only after seeing those misses. No measurement tests the barrier or the field."}, "notes": ["The reference was relaxed with its symmetry held, and is given with its own axes, origin and order of sites.", "The reference is the top of the path. Another route could be easier.", "Of four far references that were found, DFT was given only the two that a learned potential, PET-OMat, chose after relaxing each itself. No value here is the potential's.", "References were sought only in the crystal's primitive cell. An antipolar order that needs a larger cell wasn't tried, and could lie far lower, even below the crystal.", "The remaining notes are on the crystal's structure and ground state.", "The gap in r²SCAN is typically 20 to 30% too narrow, by our tests."], "caution": "Some of these results are doubtful; see the notes after them.", "structure": {"cell": {"a": 10.719, "c": 8.836}, "sites": [["Ba", "2a", 0, 0, 0], ["Ba", "6c", 0.018, 0.5078, 0.4805], ["Ga", "2b", "1/3", "2/3", 0.283], ["Ga", "2b", "1/3", "2/3", 0.7056], ["Ga", "6c", 0.1493, 0.8258, 0.7879], ["Ga", "6c", 0.152, 0.8228, 0.1726], ["O", "2b", "1/3", "2/3", 0.4947], ["O", "6c", 0.0014, 0.6851, 0.6728], ["O", "6c", 0.0072, 0.8327, 0.271], ["O", "6c", 0.0763, 0.7721, 0.9804], ["O", "6c", 0.1696, 0.6672, 0.2295], ["O", "6c", 0.1746, 0.4955, 0.7631]], "relaxed_in": "r²SCAN", "starting_structure": "a calculated one from the Materials Project"}, "values": {"spontaneous_polarisation_μC_per_cm2": 0, "switching_barrier_upper_bound_meV_per_atom": 3.5, "polar_well_depth_upper_bound_meV_per_atom": 3.5, "ideal_switching_field_upper_bound_MV_per_cm": null, "reference_band_gap_eV": 3.81, "reference_energy_above_the_crystal_meV_per_atom": 3.5, "reference_structure": {"space_group": "C222_1", "cell": {"a": 10.71, "b": 18.607, "c": 8.885}, "sites": [["Ba", "4b", 0, 0.0044, 0.25], ["Ba", "4b", 0, 0.5057, 0.25], ["Ba", "8c", 0.2485, 0.2554, 0.7399], ["Ga", "8c", 0.0002, 0.1632, 0.9457], ["Ga", "8c", 0.0039, 0.3246, 0.4387], ["Ga", "8c", 0.2405, 0.414, 0.9604], ["Ga", "8c", 0.2437, 0.4152, 0.556], ["O", "4a", 0.3285, 0, 0], ["O", "4a", 0.8217, 0, 0], ["O", "4b", 0, 0.2832, 0.25], ["O", "4b", 0, 0.8672, 0.25], ["O", "8c", 0.0692, 0.2535, 0.9478], ["O", "8c", 0.086, 0.0901, 0.0401], ["O", "8c", 0.0857, 0.4093, 0.0517], ["O", "8c", 0.1645, 0.1664, 0.4958], ["O", "8c", 0.1723, 0.336, 0.4712], ["O", "8c", 0.2029, 0.4075, 0.7578]]}}, "ground_state": {"method": "r²SCAN", "program": "dft", "energy_above_hull_meV_per_atom": 6, "magnetic_order": "none"}, "notes_on_the_results": {"notes": ["The polarisation is under 0.3 μC/cm², which the calculation doesn't resolve, and is given as 0. The polarisation is the change from the reference, a non-polar structure halfway to the reversed crystal, on the one branch that the Berry phase follows over 7 points of a path from there to the crystal, which are interpolated and not relaxed. It is the charge that this route carries, and one that moves other atoms, or turns whole molecules, can give another size or the opposite sign.", "No switching field is given, since the polarisation is under 1 μC/cm².", "The path has a gap at every point that was calculated.", "Another reference, in space group P6_322, lies 22.5 meV per atom above the crystal. Its unrelaxed path's barrier is 22.5 meV per atom. It gives the same polarisation.", "The search went on to far references, which take a large shear, or a shift of over 1.2 Å for some atom or 0.56 Å as a root mean square. Their paths' values are printed only for comparison, since a real crystal may well not switch by so long a route.", "A far one, in space group P-1, lies 89.1 meV per atom above the crystal. Its unrelaxed path's barrier is 290 meV per atom, and it carries 15.9 μC/cm².", "A far one, in space group P-1, lies 157 meV per atom above the crystal. Its unrelaxed path's barrier is 531 meV per atom, and it carries 0.2 μC/cm².", "The remaining notes are on the crystal's structure and ground state.", "The crystal lies 6 meV per atom above another structure of this formula, one built by analogy with a form of BaFe₂O₄, in space group Cmc2_1."]}, "run_times": {"this_property": ["r²SCAN relaxation, 7 runs (56 atoms): from 28 s (16 k-points, 6 steps) to 2.2 min (18 k-points, 18 steps) on 16 vCPUs, summing to 6.7 min.", "r²SCAN single point, 3 runs (56 atoms): from 34 s (48 k-points) to 1.9 min (60 k-points) on 16 vCPUs, summing to 3.6 min.", "r²SCAN single point (14 atoms, 196 k-points): 22 s on 4 vCPUs (Intel Xeon).", "r²SCAN single point with band energies, 6 runs (56 atoms): from 24 s (12 k-points, bands at 30 k-points) to 2.1 min (16 k-points, bands at 40 k-points) on 16 vCPUs, summing to 5.8 min.", "r²SCAN single point with band energies, 2 runs (14 atoms, 75 k-points): 13 s (bands at 48 k-points) and 22 s (bands at 13 k-points) on 4 vCPUs.", "r²SCAN single point with Berry-phase polarisation, 33 runs (56 atoms, 3×3×3 k-mesh): 11 to 69 s each on 16 vCPUs, summing to 21 min.", "The learned potential PET-OMat, screening of polarisation-switching paths (56 atoms, 4 paths): 80 s on 4 vCPUs (AMD EPYC).", "Together these used 10 vCPU-hours."]}}